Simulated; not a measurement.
{"formula": "Tl2WF6", "space_group": "P2_1/c", "property": "effective masses", "method": {"name": "r²SCAN+U without spin–orbit coupling or phonons, as the bare bands' conductivity masses, averaged over each edge's carriers at 300 K", "program": "The DFT code and BoltzTraP2 26.3.1"}, "notes": ["A carrier's mass is the harmonic mean over directions.", "The distance to the next band is the least at one k-point, among the states within 0.1 eV of the edge.", "A density-of-states mass is that of one band with both spins which would hold as many carriers.", "Spin–orbit coupling on its heavy atoms can change the masses markedly.", "The moments are held in their order, which a real crystal may have lost at 300 K. Another order, even of nearly the same energy, can halve or double a heavy mass.", "Values are capped at 50 mₑ. A heavier mass is only rough, and the interpolation's noise can make it far too light.", "These masses can depend strongly on the U, and with the same U two codes differed by a quarter in one of our tests. Real carriers in such a crystal may hop as small polarons, which are left out.", "Coordinates of k are in the reciprocal axes of the conventional cell.", "The remaining notes are on the crystal's structure and ground state.", "The gap in r²SCAN+U may be too narrow, but a U on Mo or W can also open a gap in a crystal that is really a metal.", "The magnetic orders were compared without spin–orbit coupling, which is strong on W, and can change which is lowest.", "r²SCAN+U can choose the wrong magnetic order, or give one to a crystal that really has none."], "caution": "Some of these results are doubtful; see the notes after them.", "values": {"electron_mass_mₑ": 42, "electron_masses_by_direction_mₑ": {"along b": 28, "at 3° from c": 30, "at 3° from the normal to the bc plane": "over 50"}, "electron_density_of_states_mass_mₑ": 13, "effective_density_of_conduction_states_at_300_K_per_cm3": 1.2e+21, "conduction_bottom_at": "Γ", "distance_to_the_next_conduction_band_of_its_spin_eV": 0.0, "distance_to_the_conduction_bottom_of_the_other_spin_eV": 0.72, "hole_mass_mₑ": 10, "hole_masses_by_direction_mₑ": {"at 11° from a": 5.4, "along b": 13, "at 11° from the normal to the ab plane": 30}, "hole_density_of_states_mass_mₑ": 6.0, "effective_density_of_valence_states_at_300_K_per_cm3": 3.7e+20, "valence_top_at": "zone-boundary point k = (0.5, 0, 0)", "distance_to_the_next_valence_band_of_its_spin_eV": 0.0, "distance_to_the_valence_top_of_the_other_spin_eV": 2.09}, "structure": {"cell": {"a": 6.219, "b": 7.797, "c": 7.965, "beta": 118.02}, "sites": [["Tl", "4e", 0.3186, 0.0622, 0.6883], ["W", "2a", 0, 0, 0], ["F", "4e", 0.1052, 0.0437, 0.2689], ["F", "4e", 0.1878, 0.7132, 0.5674], ["F", "4e", 0.3071, 0.1161, 0.0242]], "relaxed_in": "r²SCAN+U (U = 3 eV on W)", "starting_structure": "a calculated one from the Alexandria database"}, "ground_state": {"method": "r²SCAN+U", "program": "dft", "energy_above_hull_meV_per_atom": 0, "magnetic_order": "ferromagnetic", "kind_of_order_is_decided_in_this_method": false}, "notes_on_the_results": {"notes": ["Electrons, whose edge lies at Γ: 28.0 mₑ along b, 30.2 at 3° from c and 330 at 3° from the normal to the bc plane, with a harmonic mean of 41.8. Their density-of-states mass, that of one band with both spins which would hold as many carriers as all their valleys do, is 13.4 mₑ. At the edge's own wavevector, the next band of its spin lies 0.10 eV higher. Among the states within 0.1 eV of the edge, that vertical distance falls to zero. The other spin's edge lies about 0.72 eV higher.", "A check of the slopes at some points suggests that the interpolation makes the electrons about 9% too heavy.", "The remaining notes are on the crystal's structure and ground state.", "The lowest calculated mixture of competing phases rests on the fitted energy of W, with which that metal's compounds are usually off by 0.1 eV for each of its atoms, and seldom by over 0.3. Alloys and other metal-rich compounds of W are left out in r²SCAN+U, and one of them might lower the mixture.", "The magnetic order is undecided, since the lowest states are too close to rank with confidence.", "The gap depends on the order: in r²SCAN+U and on the same k-points, another state, with opposed spins and no net moment, has a gap that is 0.06 eV wider."], "on_the_method": {"known_error": "We have no test on magnets or on bands as narrow as its electrons' and holes', whose masses depend strongly on the functional and the U, and whose real carriers often hop as small polarons."}}, "run_times": {"this_property": ["r²SCAN+U single point with band energies, 4 runs (18 atoms, 120 k-points, spin-polarised): from 23 s (bands at 55 k-points) to 2.0 min (bands at 320 k-points) on 16 vCPUs (Intel Xeon), summing to 3.9 min.", "BoltzTraP2, band interpolation and Boltzmann transport (18 atoms, 6 bands, 281 irreducible k-points): 2 s on 4 vCPUs (AMD EPYC).", "Together these used 62 vCPU-minutes."]}}